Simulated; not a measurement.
{"material": "amorphous Hf₈₃La₁₀Sc₇ oxide", "family": "amorphous high-κ oxides", "design": {"base": "Hf", "second": "Sc", "second_percent": 7, "third": "La", "third_percent": 10, "fourth": null, "fourth_percent": 0, "nitrogen": 0}, "nominal_atomic_percent": {"Hf": 28.47, "La": 3.43, "O": 65.69, "Sc": 2.4}, "method": "One cell of this glass, which learned potentials quenched from the melt and DFT then relaxed. One cell's values scatter about the glass's. Springs kept the hot anions from pairing. So fast a quench leaves more disorder than a real glass has, and the composition may really crystallise or unmix. VASP then calculated the cells in r²SCAN+rVV10 at one k-point, without spin. A cell counts as relaxed if no force is over 0.15 eV/Å. A learned potential proposes how the ions follow a strain or a field, and directions in which it slides are pinned. That can leave one cell's modulus a fifth too high. The moduli are Voigt's averages, an upper bound. Neighbours are counted within 1.32 times the cation's usual distance to its three nearest anions, and their means are over the cations. The mean bond length averages each kind of bond's median. The formation energy is from the elements' crystals and molecules, whose runs had their own cutoff and k-meshes, with no correction. The electrons' responses are plain r²SCAN's. The spectrum is of independent electrons on a finer mesh, with the empty bands raised by HSE06's shift. Tauc's line is fitted where α is 30,000 to 200,000 per cm, and no gap is given where it ends well below the cells' lowest transitions. The index is at 633 nm, from ε∞ in a finite field, with that spectrum's dispersion.", "check_against_measurements": {"summary": "Against measurements on dense films and bulk glasses of oxides and oxynitrides, this method's mean error, and its root-mean-square error in a change, were: density 1% low and 5% (45 cases); Young's modulus 18% low and 21% (29 cases); index 1% high and 3% (34 cases); dielectric constant κ 3% low and 37% (76 cases); Tauc gap 13% low and 23% (31 cases, and 1 with no value). Over amorphous materials of all sorts, they were 1% high and 2% for 50 bond lengths, and 1% high and 13% for 53 coordination numbers. No formation energy or thermal conductivity was compared.", "properties": {"density": {"bar": "met", "least_change_taken_as_resolved": "12%"}, "Young's modulus": {"bar": "missed, with an error in a change of 21% (23% among films), against a bar of 11% and 64% for predicting no change", "least_change_taken_as_resolved": "26%"}, "refractive index": {"bar": "missed, with an error in a change of 4.1% among films, against a bar of 3.5% and 19% for predicting no change", "least_change_taken_as_resolved": "7%"}, "dielectric constant κ": {"bar": "missed, with an error in a change of 37% (45% among films), against a bar of 15% and 90% for predicting no change", "least_change_taken_as_resolved": "57%"}, "Tauc gap": {"bar": "missed, with an error in a change of 23%, against a bar of 9% and 39% for predicting no change", "least_change_taken_as_resolved": "26%"}, "mean bond length": {"bar": "missed, with an error in a change of 2.7% among films, against a bar of 2% and 22% for predicting no change", "least_change_taken_as_resolved": "4%"}, "mean coordination number": {"bar": "missed, with an error in a change of 13% (15% among films), against a bar of 10% and 69% for predicting no change", "least_change_taken_as_resolved": "17%"}}}, "atoms_in_the_cell": {"Hf": 29, "La": 4, "O": 67, "Sc": 2}, "density_g_per_cm3": 8.86, "youngs_modulus_gpa": 137.885, "mean_coordination": 6.543, "mean_bond_length_angstrom": 2.171, "formation_energy_ev_per_atom": -3.757, "bulk_modulus_gpa": 135.896, "shear_modulus_gpa": 51.802, "failures": [], "structure_from_the_learned_potential": {"cubic_cell_side_angstrom": 10.929, "positions_angstrom": {"Hf": [[2.655, 4.105, 6.825], [0.938, 1.345, 7.582], [8.457, 1.561, 3.682], [7.83, 7.316, 2.917], [10.55, 1.255, 0.793], [7.686, 8.869, 0.136], [3.709, 9.496, 7.273], [3.133, 4.289, 3.444], [2.408, 10.166, 4.396], [9.634, 10.322, 8.954], [6.279, 4.298, 8.013], [0.86, 2.063, 4.445], [7.521, 9.681, 4.982], [6.683, 8.487, 7.867], [2.146, 4.171, 10.624], [5.0, 9.421, 1.987], [1.722, 9.919, 10.153], [9.754, 4.02, 6.029], [7.696, 1.638, 10.451], [2.658, 6.974, 1.623], [0.126, 8.822, 2.142], [4.382, 7.247, 9.729], [7.039, 5.419, 0.238], [1.049, 7.21, 5.011], [5.676, 2.012, 1.778], [4.182, 1.275, 9.158], [9.13, 7.132, 6.386], [6.875, 4.382, 3.485], [9.525, 4.244, 9.377]], "La": [[0.788, 6.852, 8.968], [5.017, 1.892, 5.636], [10.569, 4.593, 2.115], [4.787, 6.708, 5.346]], "O": [[9.807, 1.976, 5.288], [7.481, 3.658, 9.692], [0.788, 3.226, 6.326], [4.168, 8.07, 0.697], [1.335, 0.572, 5.766], [3.315, 0.071, 10.798], [1.96, 0.86, 3.237], [8.807, 8.034, 4.53], [0.105, 7.699, 6.734], [1.997, 4.763, 8.572], [6.194, 4.073, 1.558], [4.686, 7.64, 7.719], [8.375, 8.771, 9.199], [0.626, 9.153, 4.083], [1.046, 3.918, 3.696], [3.128, 9.011, 2.865], [4.623, 4.756, 6.967], [2.751, 8.414, 9.073], [6.874, 6.209, 4.302], [7.74, 1.718, 1.614], [5.718, 1.651, 10.693], [2.103, 4.952, 1.633], [10.216, 5.829, 5.121], [6.104, 8.266, 9.815], [4.579, 0.412, 2.381], [5.859, 8.986, 6.017], [7.784, 3.632, 6.751], [3.825, 2.878, 2.185], [5.618, 5.53, 9.671], [5.099, 10.495, 8.273], [7.282, 6.64, 7.273], [8.687, 3.794, 4.12], [0.788, 10.539, 1.158], [0.392, 0.662, 9.656], [2.657, 8.425, 5.694], [9.03, 10.84, 10.92], [7.936, 0.689, 8.707], [8.687, 5.897, 10.269], [8.378, 9.085, 6.755], [6.447, 10.169, 0.808], [3.691, 6.289, 3.207], [2.921, 2.236, 7.701], [10.159, 0.237, 7.267], [9.489, 2.709, 10.812], [8.605, 10.564, 3.507], [0.106, 8.977, 9.312], [9.971, 2.779, 7.983], [2.958, 2.891, 5.006], [5.555, 2.448, 8.027], [2.927, 6.097, 10.6], [0.786, 6.947, 2.859], [6.359, 8.776, 3.366], [2.39, 10.796, 8.269], [6.756, 7.28, 1.117], [6.463, 2.295, 3.697], [3.366, 2.68, 10.367], [10.309, 1.899, 2.728], [1.162, 2.546, 0.814], [0.186, 4.863, 10.481], [7.352, 0.725, 5.551], [9.183, 8.339, 1.607], [5.027, 4.345, 4.346], [1.28, 8.154, 0.59], [9.805, 5.441, 7.667], [8.271, 5.481, 2.135], [2.341, 5.699, 5.511], [3.901, 10.779, 5.62]], "Sc": [[2.747, 1.314, 1.395], [8.562, 1.51, 7.004]]}}, "structure_relaxed_by_dft": {"cubic_cell_side_angstrom": 10.891, "positions_angstrom": {"Hf": [[2.644, 4.088, 6.797], [0.95, 1.34, 7.565], [8.435, 1.554, 3.665], [7.791, 7.304, 2.907], [10.504, 1.241, 0.78], [7.673, 8.841, 0.133], [3.68, 9.456, 7.242], [3.106, 4.297, 3.438], [2.403, 10.133, 4.379], [9.598, 10.278, 8.897], [6.27, 4.299, 7.993], [0.859, 2.049, 4.429], [7.51, 9.653, 4.957], [6.647, 8.509, 7.849], [2.133, 4.146, 10.598], [4.974, 9.399, 1.953], [1.723, 9.877, 10.131], [9.74, 4.016, 5.999], [7.653, 1.615, 10.421], [2.65, 6.958, 1.615], [0.128, 8.792, 2.149], [4.367, 7.222, 9.689], [7.003, 5.398, 0.245], [1.038, 7.186, 4.999], [5.635, 2.011, 1.787], [4.193, 1.254, 9.121], [9.089, 7.116, 6.388], [6.854, 4.374, 3.478], [9.483, 4.227, 9.353]], "La": [[0.784, 6.824, 8.977], [4.99, 1.906, 5.634], [10.512, 4.552, 2.099], [4.785, 6.682, 5.35]], "O": [[9.778, 1.973, 5.27], [7.448, 3.647, 9.67], [0.791, 3.201, 6.325], [4.146, 8.042, 0.677], [1.336, 0.554, 5.749], [3.339, 0.03, 10.784], [1.943, 0.846, 3.219], [8.781, 8.0, 4.525], [0.113, 7.671, 6.732], [1.977, 4.717, 8.547], [6.146, 4.065, 1.562], [4.67, 7.621, 7.686], [8.358, 8.712, 9.162], [0.617, 9.12, 4.09], [1.011, 3.917, 3.704], [3.084, 8.974, 2.819], [4.608, 4.719, 6.945], [2.738, 8.384, 9.029], [6.854, 6.194, 4.3], [7.716, 1.711, 1.607], [5.678, 1.66, 10.663], [2.099, 4.933, 1.638], [10.183, 5.826, 5.099], [6.084, 8.246, 9.785], [4.548, 0.411, 2.406], [5.843, 8.958, 5.973], [7.763, 3.63, 6.714], [3.789, 2.872, 2.165], [5.591, 5.509, 9.634], [5.118, 10.417, 8.241], [7.235, 6.622, 7.256], [8.681, 3.785, 4.089], [0.803, 10.504, 1.152], [0.387, 0.668, 9.619], [2.663, 8.392, 5.672], [8.996, 10.787, 10.874], [7.903, 0.674, 8.669], [8.662, 5.885, 10.246], [8.361, 9.081, 6.747], [6.416, 10.156, 0.782], [3.698, 6.283, 3.19], [2.968, 2.218, 7.628], [10.133, 0.257, 7.224], [9.444, 2.697, 10.777], [8.617, 10.517, 3.475], [0.121, 8.958, 9.263], [9.938, 2.773, 7.959], [2.926, 2.872, 4.972], [5.575, 2.427, 8.007], [2.91, 6.07, 10.551], [0.784, 6.929, 2.848], [6.342, 8.772, 3.338], [2.41, 10.779, 8.268], [6.715, 7.259, 1.115], [6.446, 2.294, 3.679], [3.311, 2.624, 10.303], [10.284, 1.887, 2.715], [1.144, 2.543, 0.811], [0.184, 4.832, 10.455], [7.335, 0.732, 5.508], [9.154, 8.305, 1.604], [4.998, 4.322, 4.336], [1.258, 8.115, 0.571], [9.76, 5.43, 7.645], [8.219, 5.46, 2.123], [2.341, 5.663, 5.463], [3.888, 10.751, 5.605]], "Sc": [[2.729, 1.292, 1.386], [8.524, 1.521, 6.978]]}}, "run_times": ["melt and quench on the learned potential PET-MAD-S 1.6 (with VASP's single points, to correct its pressure), 6 runs (99 to 102 atoms): 5,131 to 14,437 s each on 4 vCPUs (AMD EPYC).", "r²SCAN+rVV10 relaxation in VASP, 6 runs (99 to 102 atoms): 563 to 7,114 s each on 16 vCPUs (AMD EPYC, Intel Xeon).", "r²SCAN response to a field in VASP, 4 runs (99 to 102 atoms): 2,661 to 2,906 s each on 16 vCPUs (AMD EPYC).", "r²SCAN+rVV10 force constants in VASP, 4 runs (99 to 102 atoms): 900 to 1,100 s each on 16 vCPUs (AMD EPYC).", "r²SCAN+rVV10 elastic constants in VASP, 6 runs (99 to 102 atoms): 1,417 to 2,718 s each on 16 vCPUs (AMD EPYC).", "HSE06 levels in VASP, 4 runs (99 to 102 atoms): 220 to 593 s each on 16 vCPUs (AMD EPYC, Intel Xeon).", "r²SCAN optical spectrum in VASP, 4 runs (99 to 102 atoms): 884 to 1,064 s each on 16 vCPUs (AMD EPYC, Intel Xeon)."]}